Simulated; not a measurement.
{"formula": "KHg2ScCl8", "space_group": "P-1", "property": "electric field gradients and quadrupole couplings", "method": {"name": "r²SCAN+rVV10", "program": "dft", "known_error": "These runs use's own PAW data, which differ from the ground state's."}, "notes": ["The gradients are for atoms at rest. Vzz is the tensor's principal value of largest size. A coupling is the size of eQVzz/h, for the isotope's tabulated quadrupole moment Q (Stone, IAEA, INDC(NDS)-0833, 2021). A site's number counts its element's sites in the structure's order.", "Spin–orbit coupling is left out, which can move the gradients at and beside Hg. In our tests it moved some heavy elements' by next to nothing, and Bi's in Bi₂Se₃ by over half.", "We haven't compared a gradient at Hg with measurement, so the known error doesn't cover it.", "The remaining notes are on the crystal's structure and ground state.", "The gap of a halide in r²SCAN+rVV10 is typically 25 to 35% too narrow, by our tests."], "values": {"sites": {"K": {"Vzz_1e21_V_per_m2": -2.13, "asymmetry": 0.17, "isotope": "39K", "quadrupole_coupling_size_MHz": 3.1, "highest_NQR_line_MHz": 1.56}, "Hg": {"Vzz_1e21_V_per_m2": -44.5, "asymmetry": 0.35, "Vzz_axis": "towards a neighbouring Cl", "isotope": "201Hg", "quadrupole_coupling_size_MHz": 416, "highest_NQR_line_MHz": 212}, "Sc": {"Vzz_1e21_V_per_m2": 4.71, "asymmetry": 0.51, "isotope": "45Sc", "quadrupole_coupling_size_MHz": 25.1, "highest_NQR_line_MHz": 5.23}, "Cl1": {"Vzz_1e21_V_per_m2": 5.74, "asymmetry": 0.65, "isotope": "35Cl", "quadrupole_coupling_size_MHz": 11.3, "highest_NQR_line_MHz": 6.06}, "Cl2": {"Vzz_1e21_V_per_m2": 6.64, "asymmetry": 0.14, "isotope": "35Cl", "quadrupole_coupling_size_MHz": 13.1, "highest_NQR_line_MHz": 6.58}, "Cl3": {"Vzz_1e21_V_per_m2": 19.4, "asymmetry": 0.55, "isotope": "35Cl", "quadrupole_coupling_size_MHz": 38.3, "highest_NQR_line_MHz": 20.1}, "Cl4": {"Vzz_1e21_V_per_m2": 20.1, "asymmetry": 0.32, "isotope": "35Cl", "quadrupole_coupling_size_MHz": 39.7, "highest_NQR_line_MHz": 20.2}}}, "structure": {"cell": {"a": 6.399, "b": 6.361, "c": 8.428, "alpha": 73.62, "beta": 84.49, "gamma": 89.56}, "sites": [["K", "1a", 0, 0, 0], ["Hg", "2i", 0.4791, 0.4581, 0.2482], ["Sc", "1b", 0, 0, 0.5], ["Cl", "2i", 0.1064, 0.7218, 0.7486], ["Cl", "2i", 0.1851, 0.8038, 0.3227], ["Cl", "2i", 0.3344, 0.2261, 0.5076], ["Cl", "2i", 0.4104, 0.2522, 0.9904]], "relaxed_in": "r²SCAN+rVV10", "starting_structure": "a calculated one from the Alexandria database"}, "ground_state": {"method": "r²SCAN+rVV10", "program": "dft", "energy_above_hull_meV_per_atom": 54, "magnetic_order": "none"}, "run_times": {"this_property": ["r²SCAN+rVV10 single point with electric field gradients (12 atoms, 120 k-points): 24 s on 4 vCPUs (Intel Xeon)."]}}